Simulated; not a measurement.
{"defect": "a vacancy of O", "place": "1.3 Å into the amorphous Al₂O₃ from interface 2, amorphous InGaZn₄O₇ over amorphous Al₂O₃", "stack": "amorphous Al₂O₃ on amorphous InGaZn₄O₇", "series": ["the O vacancy in a stack of amorphous Al₂O₃ on amorphous InGaZn₄O₇, by its depth at interface 2, amorphous InGaZn₄O₇ over amorphous Al₂O₃"], "model": "The clean cell has 273 atoms and is 11.0 × 11.0 Å in the plane. It repeats 14 Å of amorphous InGaZn₄O₇ and 11 Å of amorphous Al₂O₃, with no vacuum. The periodic stack has 14 Å of amorphous InGaZn₄O₇ and 11 Å of amorphous Al₂O₃, with two abrupt interfaces and no hydrogen. Both glasses were melted and quenched together, with walls to keep their cations from mixing, on the learned potential NEP89, and then annealed on the learned potential PET-MAD, while a restraint kept the layers from polarising along the normal. This one was chosen from 10 that r²SCAN relaxed, by their energies, gaps, built-in fields and odd coordinations. r²SCAN aged it by keeping whichever of 490 local disturbances lowered it, and relaxed its atoms and its period at a fixed area. The disorder of so small a cell leaves a built-in field of about 0.6 V/nm in the amorphous Al₂O₃, in r²SCAN. It is one model of many possible local structures.", "method": "Plane-wave PAW DFT in our DFT code, with waves that fade out about a cutoff of 510 eV and end at 561, the one k-point (¼, ¼, ¼) and 0.01 eV of Gaussian smearing. The meta-GGA r²SCAN and the screened hybrid HSE06 each relaxed all the atoms, at a fixed lattice. The learned potential PET-MAD, which knows no charge, relaxed 46 starts near this site and proposed 11 forms. Rough neutral single points, and then the relaxed states' orbitals, suggested which charges could be stable with the Fermi level between about -0.2 and 4.1 eV on HSE06's scale below. No charge past ±4 was tried, nor past ±2 in a cell that differs from the clean one only by an O atom or an added H. r²SCAN relaxed the likeliest forms, and some that were built by rule, with the charge +2, +1 or 0. In each charge that it held, it also relaxed any new form among the lowest two that another learned potential found from those forms and 32 or more distortions. That search had two rounds, whose starts and forms are counted together, repeats included. The second had more and other distortions, and handed up to twice as many forms to r²SCAN. In the end each charge's Gaussian was moved across the layers from the defect's centre, by its fitted dipole over that charge and by 4 Å at most. The dipole was fitted again there, and that correction is the one used unless it gave a lower energy. The forms were then ranked again. HSE06 relaxed the lowest of them and further starts, with the charge +2, +1 or 0. Each charge's lowest state was then solved again, in every functional, with a free spin and a search for lower electronic states. A charge counts only if it stays at the defect. Its periodic images are removed by this study's own solution of Komsa and Pasquarello's model, with a Gaussian charge and a fitted dipole between layers of calculated permittivity, lined up at the far atoms. As a check, HSE06 relaxed each state again in a cell of twice the area, without that search. A layer's band edges are calculated apart, in the same functional on a k-mesh, and lined up by the potential at its inner atoms. They are the bulk material's, and lack a thin layer's confinement, though a monolayer's are those of the lone sheet. A crystal's have r²SCAN's shift from spin–orbit coupling, which nothing else has, and a glass's lie in the tails of its bands. No energy has vibrations or temperature.", "known_errors": "Against 10 measured levels of dangling bonds at Si and SiC under SiO₂, HSE06 was 0.58 eV off on average (28% of the gap). That failed our check, as it did no better between like cases than predicting no change. On Si its +1/0 levels were on average 0.31 eV too low (28%), and its 0/−1 levels 0.13 eV too high (12%). On SiC those of a C adatom over a second-layer C, which may not be the measured centre, were 2.01 eV too high (62%). Against 46 measured levels of main-group defects in bulk crystals, placed in the middle of such stacks' channels, HSE06 gave a value for 43, and was 0.13 eV off on average (7% of the gap). That missed our marks, but beat predicting no change between like cases. Against 24 measured levels of transition metals placed likewise, HSE06 was 0.18 eV off on average (13% of the gap). That passed our check. Against 9 measured levels in insulators, which are less surely assigned, HSE06 gave a value for 7, and was 0.54 eV off on average (8% of the insulator's calculated gap), mostly too low. That missed our marks, but beat predicting no change between like cases. Against 36 measured valence offsets at insulators, HSE06 was 0.73 eV off on average (36% of their size), mostly too low. That missed our marks, but beat predicting no change between like cases. HSE06's isotropic hyperfine couplings were a median of 22% from 9 measured ones. That missed our marks, but beat predicting no change between like cases. A 4×4 k-mesh moved r²SCAN's formation energies of seven defects by up to 0.03 eV (about 1%) in a stack on Si that is 12 Å wide, and a Si vacancy's by 0.18 eV (about 5%) in one of 11 Å. The search for forms had one round unless the method says two, and it can miss a lower one, above all in a glass. After one round, a harder search put some charge over 0.1 eV lower in r²SCAN in 18 of 70 random defects, by 0.55 eV on average (19% of those formation energies) and up to 1.3. After two, a third round did so in 8 of 50 others, by 0.47 eV on average (23% of those formation energies) and up to 1.0. A state with fewer than two unpaired electrons had our DFT code's light search for lower electronic states, and its standard one lowered none of 180 such states. In 139 defects, VASP's r²SCAN levels on the same structures differed by 0.02 eV on average (0.8% of the first layer's HSE06 gap).", "notes": ["In HSE06 these atoms have left their sites in the clean stack, by up to 2.2 Å: in charge 0, Al152. The energies and levels of such a charge include that rearrangement.", "No vacancy was annealed. An ionic glass can close up around an ionised one, so charge +2 may reach lower forms, which would raise its levels. In two bulk cells of amorphous IGZO, anneals gained 0.5 to 0.9 eV, though much of that may have been the glass's own ageing.", "The defect may have further levels in its own layer's wider gap, since a charge whose orbital lies in the bands of amorphous InGaZn₄O₇ can't be kept on it here.", "At a level outside the gap of amorphous InGaZn₄O₇, one of the two charges would in time give its carrier to those bands. It stays at the defect here, since this thin cell's gap is wider or its own atoms hold it."], "conventions": "Edges, levels and orbitals count from each functional's own valence edge of amorphous InGaZn₄O₇, where that layer comes nearest to the defect. A formation energy has the Fermi level there, and exchanges atoms with O₂ molecules. Atoms keep their numbers in the clean stack. The near atoms' places count from the defect's centre, with z across the layers. Each is at its periodic image nearest that, so a bond may cross the cell's edge. An IAO charge is an atom's charge in our DFT code's intrinsic atomic orbitals. A distortion includes any shift of whole layers against each other, which so small a cell can exaggerate.", "the_site_in_the_clean_stack_in_HSE06": {"atoms": [{"atom": "O135", "bonds_angstrom": ["Al 1.746", "Al 1.840", "In 2.227"], "bond_angles_degrees": [102.6, 122.0, 134.6], "iao_charge": -0.89}], "distances_between_its_neighbours_angstrom": [3.12, 3.14, 3.75]}, "band_edges_eV": {"HSE06": {"amorphous InGaZn₄O₇": {"valence": 0.0, "conduction": 2.47}, "amorphous Al₂O₃": {"valence": -0.03, "conduction": 5.41}}, "HISS": {"amorphous InGaZn₄O₇": {"valence": 0.0, "conduction": 3.4}, "amorphous Al₂O₃": {"valence": -0.12, "conduction": 6.39}}, "TASK": {"amorphous InGaZn₄O₇": {"valence": 0.0, "conduction": 2.25}, "amorphous Al₂O₃": {"valence": -0.21, "conduction": 5.9}}, "r²SCAN": {"amorphous InGaZn₄O₇": {"valence": 0.0, "conduction": 1.32}, "amorphous Al₂O₃": {"valence": -0.07, "conduction": 4.3}}}, "lowest held charges as the Fermi level rises through the gap of amorphous InGaZn₄O₇": {"HSE06": ["+2"], "HISS": ["+2"], "TASK": ["+2"], "r²SCAN": ["+2"]}, "charge_transition_levels": [{"charges": "+2/0", "eV": {"HSE06": 3.3, "r²SCAN": 2.42}, "against amorphous InGaZn₄O₇": {"over the conduction edge": ["HSE06", "r²SCAN"]}, "in_HSE06": {"both_charges_can_be_the_lowest": true, "mass_weighted_distortion_angstrom_root_u": 23.4, "note": "The two charges differ in their bonds, so the distortion and any relaxation energy include that rebonding, which may have a barrier.", "from the edges of amorphous InGaZn₄O₇, eV": {"over_valence": 3.3, "under_conduction": -0.83}, "from the edges of amorphous Al₂O₃, eV": {"over_valence": 3.33, "under_conduction": 2.11}, "eV in a cell of twice the area": 3.19}}], "charge_states": [{"charge": "+2", "formation_energy_eV": {"HSE06": -1.76, "HISS": -2.52, "r²SCAN": 0.35}, "in_HSE06": {"net_spin_moment_mu_B": 0, "atoms": [{"atom": "Al152", "bonds_angstrom": {"O113": 1.774, "O221": 1.798, "O129": 1.82, "O100": 1.872}, "bond_angles_degrees": [79.9, 100.2, 108.5, 112.4, 121.3, 133.7], "iao_charge": 1.35, "iao_charge_in_the_clean_stack": 1.29}, {"atom": "Al154", "bonds_angstrom": {"O254": 1.749, "O223": 1.793, "O233": 1.823, "O267": 1.892, "O272": 1.912}, "iao_charge": 1.3, "iao_charge_in_the_clean_stack": 1.29}, {"atom": "In20", "bonds_angstrom": {"O113": 2.143, "O139": 2.17, "O109": 2.204, "O226": 2.277, "O120": 2.288, "O240": 2.294}, "iao_charge": 1.24, "iao_charge_in_the_clean_stack": 1.25}, {"atom": "In19", "bonds_angstrom": {"O271": 2.087, "O97": 2.097, "O69": 2.14, "O120": 2.169, "O212": 2.198}, "iao_charge": 1.18, "iao_charge_in_the_clean_stack": 1.16}, {"atom": "O113", "bonds_angstrom": {"Al152": 1.774, "Zn58": 2.034, "In20": 2.143}, "bond_angles_degrees": [111.5, 115.1, 132.5], "iao_charge": -0.99, "iao_charge_in_the_clean_stack": -0.99}, {"atom": "Zn32", "bonds_angstrom": {"O69": 1.956, "O72": 1.979, "O92": 2.006, "O260": 2.034}, "bond_angles_degrees": [80.6, 95.3, 109.2, 109.2, 118.1, 131.2], "iao_charge": 1.5, "iao_charge_in_the_clean_stack": 1.5}, {"atom": "O271", "bonds_angstrom": {"In19": 2.087, "In13": 2.158, "In16": 2.423}, "bond_angles_degrees": [92.5, 98.2, 121.2], "iao_charge": -0.95, "iao_charge_in_the_clean_stack": -0.96}, {"atom": "O100", "bonds_angstrom": {"Al169": 1.762, "Al165": 1.862, "Al152": 1.872}, "bond_angles_degrees": [94.1, 112.0, 153.2], "iao_charge": -0.9, "iao_charge_in_the_clean_stack": -0.89}], "distances_across_the_defect_angstrom": {"Al152–In20": 3.31, "Al152–Al154": 3.7, "Al154–In20": 4.76}, "new_bonds_angstrom": {"In20–O113": 2.14, "O70–Al164": 2.09, "O100–Al152": 1.87, "Al154–O272": 1.91, "Al171–O250": 2.0, "Al193–O236": 2.06}, "broken_bonds_angstrom": {"In19–O113": 3.66, "Zn32–O271": 2.42, "O100–Al151": 3.14, "Al174–O250": 2.34, "Al176–O229": 2.4}, "largest_move_of_a_host_atom_angstrom": {"within 5 Å": 1.32, "beyond": 0.51}, "included_correction_for_periodic_images_eV": 0.29, "near_atoms_angstrom": {"O113": [-0.5, -0.95, 0.84], "Al152": [-0.02, -1.27, -0.84], "O100": [1.45, -0.2, -1.26], "In20": [1.04, -0.15, 2.09], "O254": [0.83, 2.19, -1.11], "O221": [-1.64, -1.51, -1.59], "Al154": [-0.86, 2.27, -1.54], "O223": [-2.31, 1.3, -1.11], "Zn58": [-2.51, -1.13, 1.09], "O129": [1.27, -2.55, -0.96], "Al169": [2.63, -1.37, -0.65], "O240": [1.97, 1.85, 1.46], "O226": [-0.52, 1.38, 2.74], "O109": [2.65, -1.31, 1.12], "Al165": [2.25, 1.41, -1.75], "Al177": [1.07, 3.09, 0.45], "O267": [-0.88, 3.32, 0.03], "O233": [-0.81, 1.62, -3.24], "O120": [1.13, -1.95, 3.5], "O139": [2.1, 0.62, 3.82], "O272": [-1.21, 3.96, -2.35], "In19": [-0.81, -2.78, 3.99], "O97": [-1.65, -1.01, 4.73], "O212": [-2.5, -3.87, 3.12], "O69": [0.35, -4.51, 3.51], "O260": [0.48, 3.61, 5.02], "O271": [-1.17, -3.42, 5.94], "In16": [-3.14, -2.02, 6.14], "Zn32": [-0.14, -5.46, 5.15], "O72": [-2.07, 5.11, 5.1], "In13": [-0.06, -2.61, 7.61], "O92": [1.18, -5.48, 6.66]}}, "change of HSE06's formation energy in a cell of twice the area, eV": 0.12, "higher_forms_without_the_electronic_search": {"HSE06": [{"eV_higher": 0.07, "net_spin_moment_mu_B": 0, "new_bonds_angstrom": {"In20–O113": 2.12, "O100–Al152": 1.86, "Al152–O225": 2.01, "Al152–O263": 1.9, "Al154–O272": 2.0, "Al171–O250": 2.03, "Al193–O236": 1.91}, "broken_bonds_angstrom": {"In20–O240": 2.55, "O100–Al165": 2.62, "O113–Al152": 4.28, "Al173–O201": 2.63, "Al174–O250": 2.6, "Al176–O229": 2.39}}], "r²SCAN": [{"eV_higher": 0.08, "net_spin_moment_mu_B": 0, "new_bonds_angstrom": {"In20–O113": 2.13, "O100–Al152": 1.86, "Al152–O225": 2.02, "Al152–O263": 1.89, "Al154–O272": 1.99, "Al171–O250": 2.02, "Al193–O236": 1.91}, "broken_bonds_angstrom": {"In20–O240": 2.55, "O100–Al165": 2.61, "O113–Al152": 4.26, "Al173–O201": 2.66, "Al174–O250": 2.63, "Al176–O229": 2.41}}, {"eV_higher": 0.3, "net_spin_moment_mu_B": 0, "new_bonds_angstrom": {"In20–O113": 2.1, "Zn29–O264": 2.27, "Zn30–O271": 2.3, "O100–Al152": 1.91, "O127–Al178": 1.82, "Al152–O223": 1.92, "Al154–O272": 2.11, "Al161–O218": 2.07, "Al171–O250": 2.08, "Al193–O236": 2.05}, "broken_bonds_angstrom": {"In19–O113": 3.4, "Zn58–O235": 2.71, "O100–Al151": 3.32, "Al147–O218": 2.64, "Al159–O231": 2.95, "Al159–O236": 2.83, "Al170–O264": 3.1, "Al176–O229": 2.98, "Al177–O267": 2.99, "Al178–O223": 3.83}}, {"eV_higher": 1.25, "net_spin_moment_mu_B": 0, "new_bonds_angstrom": {"In20–O113": 2.15, "Zn30–O271": 2.26, "Zn34–O143": 2.23, "Zn44–O109": 2.11, "O70–Al164": 2.03, "O100–Al152": 1.83, "O127–Al172": 2.26, "Al152–O225": 2.03, "Al152–O263": 1.88, "Al154–O272": 2.0, "Al169–O266": 1.89, "Al171–O250": 2.04, "Al181–O246": 2.17, "Al193–O236": 1.92}, "broken_bonds_angstrom": {"In20–O240": 2.54, "Zn44–O69": 2.4, "O100–Al165": 2.85, "O109–Al169": 3.28, "O113–Al152": 4.45, "Al151–O225": 2.4, "Al167–O266": 2.32, "Al173–O201": 2.66, "Al174–O250": 2.6}}]}}, {"charge": "0", "formation_energy_eV": {"HSE06": 4.84, "r²SCAN": 5.18}, "in_HSE06": {"net_spin_moment_mu_B": 0, "atoms": [{"atom": "Al152", "bonds_angstrom": {"O129": 1.811, "O221": 1.833, "O100": 1.878, "O263": 1.885, "O225": 1.98}, "iao_charge": 1.33, "iao_charge_in_the_clean_stack": 1.29}, {"atom": "Al154", "bonds_angstrom": {"O223": 1.776, "O254": 1.786, "O267": 1.858, "O233": 1.868, "In20": 2.97}, "iao_charge": 1.15, "iao_charge_in_the_clean_stack": 1.29}, {"atom": "In20", "bonds_angstrom": {"O113": 2.081, "O226": 2.376, "Al154": 2.97}, "bond_angles_degrees": [92.4, 92.7, 127.2], "iao_charge": 0.66, "iao_charge_in_the_clean_stack": 1.25}, {"atom": "O109", "bonds_angstrom": {"Al169": 1.749, "Al189": 1.779}, "bond_angles_degrees": [120.0], "iao_charge": -0.91, "iao_charge_in_the_clean_stack": -0.9}, {"atom": "O120", "bonds_angstrom": {"Zn44": 1.9, "In21": 2.033, "In19": 2.13}, "bond_angles_degrees": [102.0, 122.2, 128.5], "iao_charge": -1.0, "iao_charge_in_the_clean_stack": -0.94}, {"atom": "O139", "bonds_angstrom": {"Zn47": 1.97, "In21": 2.064, "In17": 2.076}, "bond_angles_degrees": [102.1, 110.5, 147.3], "iao_charge": -1.0, "iao_charge_in_the_clean_stack": -0.94}, {"atom": "O240", "bonds_angstrom": {"Al177": 1.771, "Zn39": 1.898, "In17": 2.114}, "bond_angles_degrees": [103.3, 106.5, 127.7], "iao_charge": -1.02, "iao_charge_in_the_clean_stack": -0.97}, {"atom": "Zn47", "bonds_angstrom": {"O139": 1.97, "O79": 2.008, "O75": 2.037, "O89": 2.074}, "bond_angles_degrees": [86.7, 89.5, 98.9, 108.5, 110.7, 152.9], "iao_charge": 1.49, "iao_charge_in_the_clean_stack": 1.5}], "distances_across_the_defect_angstrom": {"Al154–In20": 2.97, "Al152–Al154": 3.68, "Al152–In20": 3.8}, "new_bonds_angstrom": {"In20–O113": 2.08, "In20–Al154": 2.97, "Zn47–O139": 1.97, "O70–Al164": 2.09, "O100–Al152": 1.88, "Al152–O225": 1.98, "Al152–O263": 1.89, "Al193–O236": 1.91}, "broken_bonds_angstrom": {"In20–O109": 2.53, "In20–O120": 3.48, "In20–O139": 4.16, "In20–O240": 3.08, "Zn47–O108": 2.44, "Zn60–O80": 2.62, "O100–Al165": 2.76, "O113–Al152": 4.38, "Al151–O225": 2.31, "Al173–O201": 2.57, "Al193–O263": 2.36}, "largest_move_of_a_host_atom_angstrom": {"within 5 Å": 2.18, "beyond": 0.6}, "localised_orbitals": [{"eV": 1.69, "spin": "both", "filling": 1.0, "share_on_the_near_atoms": 0.89, "largest_shares": {"In20": 0.37, "Al154": 0.09, "O113": 0.09, "O226": 0.08}}], "included_correction_for_periodic_images_eV": -0.19, "near_atoms_angstrom": {"In20": [0.12, -0.29, 1.07], "Al154": [-0.62, 1.46, -1.21], "O254": [1.15, 1.71, -1.04], "O223": [-2.33, 1.01, -1.08], "O113": [-1.04, -1.79, 1.93], "O109": [2.45, -1.23, 0.79], "O100": [1.4, -0.75, -2.4], "Al169": [2.39, -1.36, -0.96], "O221": [-1.73, -1.7, -1.76], "O226": [-0.59, 1.32, 2.68], "Al152": [-0.01, -1.99, -2.32], "O129": [1.13, -2.68, -1.09], "O267": [-0.72, 3.04, -0.23], "Al177": [1.2, 2.92, 0.42], "O240": [2.15, 1.97, 1.57], "O233": [-0.72, 1.34, -3.07], "Zn58": [-2.88, -1.5, 1.46], "In17": [1.19, 2.36, 3.42], "O225": [-0.33, -1.29, -4.14], "Al189": [4.02, -1.25, 1.62], "O120": [1.37, -2.17, 3.72], "In19": [-0.71, -2.64, 3.78], "O263": [-0.52, -3.6, -3.16], "Zn39": [4.01, 2.06, 1.9], "O139": [2.32, 0.91, 4.39], "Zn44": [2.1, -3.68, 2.84], "In21": [2.45, -1.05, 5.03], "O75": [2.98, 3.57, 4.21], "Zn47": [3.95, 1.91, 4.88], "O89": [5.38, 1.75, 3.39], "O79": [5.38, 2.47, 6.17]}}, "change of HSE06's formation energy in a cell of twice the area, eV": -0.11, "higher_forms_without_the_electronic_search": {"r²SCAN": [{"eV_higher": 0.26, "net_spin_moment_mu_B": 0, "new_bonds_angstrom": {"In20–Al152": 2.7, "Zn47–O139": 2.0, "Al154–O272": 2.07, "Al171–O250": 2.13}, "broken_bonds_angstrom": {"In20–O139": 3.14}}, {"eV_higher": 0.29, "net_spin_moment_mu_B": 0, "new_bonds_angstrom": {"In20–Al152": 2.72, "Zn47–O139": 2.0}, "broken_bonds_angstrom": {"In20–O139": 3.18}}, {"eV_higher": 0.35, "net_spin_moment_mu_B": 0, "new_bonds_angstrom": {"In20–O113": 2.4, "In20–Al169": 2.61, "Zn44–O109": 2.07, "Zn47–O139": 2.0, "Al152–O242": 1.88, "Al154–O272": 2.02, "Al170–O198": 1.92, "Al171–O250": 2.1, "Al193–O236": 1.93}, "broken_bonds_angstrom": {"In20–O109": 3.13, "In20–O139": 3.17, "In20–O240": 2.57, "O100–Al151": 2.8, "Al165–O201": 2.66, "Al169–O198": 3.33}}]}}], "to_add_to_HSE06's_formation_energies_eV": {"with O from amorphous Al₂O₃ that is in equilibrium with the element Al": -5.0}, "charges_tried_and_not_held": {"HSE06": {"+1": "an electron lay in the stack's own empty states, wholly or in part"}, "HISS": {"0": "the charge or a change of bonds went elsewhere in the stack"}, "TASK": {"0": "the charge or a change of bonds went elsewhere in the stack"}, "r²SCAN": {"+1": "an electron lay in the stack's own empty states, wholly or in part"}}, "agreement_of_the_functionals": {"levels_that_all_put_on_the_same_side_of_each_edge": "1 of 1", "largest_spread_of_a_level": "0.88 eV, or 36% of HSE06's gap of amorphous InGaZn₄O₇", "formation_energies_of_one_sign": "1 of 2"}, "run_times": ["r²SCAN relaxation in our DFT code, 20 runs (272 to 273 atoms): 41 to 748 s each on 16 vCPUs (AMD EPYC, Intel Xeon).", "search of the defect's forms with the learned potential PET-MAD, 2 runs (272 atoms): 386 to 467 s each on 16 vCPUs (AMD EPYC).", "r²SCAN single point with a search for lower states in our DFT code, 4 runs (272 to 273 atoms): 156 to 214 s each on 16 vCPUs (AMD EPYC).", "r²SCAN rough single points on the proposed forms in our DFT code, 4 runs (272 atoms): 30 to 136 s each on 16 vCPUs (AMD EPYC).", "relaxations with a learned potential, and not DFT, 4 runs (272 atoms): 7 to 13 s each on one shared H100.", "HSE06 relaxation in our DFT code (273 atoms): 400 s on 16 vCPUs (AMD EPYC).", "HSE06 single point with a search for lower states in our DFT code (273 atoms): 607 s on 32 vCPUs (AMD EPYC).", "HSE06 relaxation in our DFT code, 3 runs (272 to 546 atoms): 20 to 30 s each on one H200.", "HSE06 relaxation in our DFT code, 4 runs (272 to 545 atoms): 22 to 58 s each on one H100.", "HSE06 single point with a search for lower states in our DFT code, 2 runs (272 atoms): 35 to 38 s each on one H200.", "r²SCAN single point with a search for lower states in our DFT code (272 atoms): 13 s on one H100.", "HSE06 single point with a search for lower states in our DFT code (272 atoms): 38 s on one H100.", "HISS single point with a search for lower states in our DFT code (272 atoms): 53 s on one H100.", "HISS single point with a search for lower states in our DFT code (273 atoms): 625 s on 32 vCPUs (AMD EPYC).", "HISS single point with a search for lower states in our DFT code (272 atoms): 53 s on one H200.", "TASK single point with a search for lower states in our DFT code (272 atoms): 13 s on one H100.", "TASK single point with a search for lower states in our DFT code, 2 runs (272 to 273 atoms): 135 to 216 s each on 16 vCPUs (AMD EPYC).", "r²SCAN relaxation in our DFT code (273 atoms): 14 s on one H100."]}